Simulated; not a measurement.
{"formula": "Tl2Cu(SeO4)2·6H2O", "space_group": "P2_1/c", "property": "band gap and magnetic moments under pressure", "method": {"name": "r²SCAN, from cells of slightly less and more volume with the shape and atoms relaxed, at 0 K", "program": "dft", "known_error": "In our tests of r²SCAN on nine mostly stiff crystals without moments, the gap's dE/d ln V was on average 1.0 eV from the measured one and its dE/dP 7 meV per GPa, though a soft crystal's error per GPa can be many times that, and those tests say nothing of a magnet's slopes."}, "notes": ["The slopes leave out spin–orbit coupling, which can change them.", "The remaining notes are on the crystal's structure and ground state.", "r²SCAN can choose the wrong magnetic order, or give one to a crystal that really has none."], "caution": "The crystal's structure or ground state is in some doubt; see the notes after the results.", "structure": {"cell": {"a": 6.3, "b": 12.478, "c": 9.357, "beta": 104.55}, "sites": [["Tl", "4e", 0.3458, 0.1502, 0.6272], ["Cu", "2a", 0, 0, 0], ["H", "4e", 0.0105, 0.1905, 0.8328], ["H", "4e", 0.0707, 0.6011, 0.785], ["H", "4e", 0.0873, 0.1211, 0.2305], ["H", "4e", 0.3137, 0.636, 0.5332], ["H", "4e", 0.3101, 0.0861, 0.1922], ["H", "4e", 0.3257, 0.5559, 0.4046], ["Se", "4e", 0.2719, 0.6364, 0.1067], ["O", "4e", 0.031, 0.6706, 0.1332], ["O", "4e", 0.0388, 0.1166, 0.8076], ["O", "4e", 0.1564, 0.1071, 0.1489], ["O", "4e", 0.2424, 0.5657, 0.955], ["O", "4e", 0.2837, 0.5613, 0.4993], ["O", "4e", 0.4078, 0.5614, 0.2462], ["O", "4e", 0.4179, 0.7451, 0.0994]], "relaxed_in": "r²SCAN", "starting_structure": "a calculated one from the Materials Project"}, "values": {"gap_slope_with_pressure_meV_per_GPa": -86.7, "gap_slope_with_log_volume_eV": 2.19, "least_direct_gap_slope_with_log_volume_eV": 1.9, "log_moment_slope_with_log_volume": null, "hydrostatic_bulk_modulus_GPa": 25.2}, "ground_state": {"method": "r²SCAN", "program": "dft", "energy_above_hull_meV_per_atom": 0, "band_gap_eV": 1.53, "band_gap_with_spin_orbit_eV": 1.52, "magnetic_order": "ferromagnetic", "kind_of_order_is_decided_in_this_method": false}, "notes_on_the_results": {"notes": ["With 2% less and more volume (steps of 0.02 in ln V), and the shape and atoms relaxed, in the same magnetic order, the pressure changes by +0.54 and −0.47 GPa, which is a bulk modulus of 25.2 GPa. Each 1% of volume changes a by 0.33%, b by 0.37% and c by 0.26%, and the angles too.", "The r²SCAN gap changes by −42 meV when squeezed and by +45 meV when stretched, so dE/d ln V is 2.19 eV and dE/dP is −86.7 meV per GPa.", "The least direct gap changes by −36 meV when squeezed and by +40 meV when stretched, so its dE/d ln V is 1.90 eV and its dE/dP is −75.2 meV per GPa.", "The moments are too weak for a slope, at 0.035 μB per atom. From the squeezed cell to the stretched one, the integral of the spin density's size is 0.035, 0.035 and 0.035 μB per atom.", "The remaining notes are on the crystal's structure and ground state.", "The magnetic order is undecided, since the lowest states are too close to rank with confidence.", "Without a U, the gap in r²SCAN of a compound with moments on an open d shell can be several times too narrow."]}, "run_times": {"this_property": ["r²SCAN relaxation in a fixed cell, 9 runs (62 atoms, 63 k-points, spin-polarised): from 95 s (1 step) to 5.0 min (7 steps) on 16 vCPUs (Intel Xeon), summing to 30 min.", "r²SCAN single point with band energies, 3 runs (62 atoms, 63 k-points, bands at 34 k-points, spin-polarised): 79 s to 2.2 min each on 16 vCPUs (Intel Xeon), summing to 5.4 min.", "Together these used 9.5 vCPU-hours."]}}